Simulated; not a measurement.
{"material": "amorphous SiO₂/largely crystalline HfO₂ with an oxide layer of 75% Sc and 25% V", "family": "dipole layers between amorphous silica and largely crystalline hafnia", "design": {"dopant": "V", "codopant": "Sc", "share": 75}, "added_cations_1e14_per_cm2": {"Sc": 5.44, "V": 1.81}, "method": "Learned potentials made this structure. NEP89 quenched the two films, and PET-MAD relaxed them, and then, with every mass set to 25 u, melted the middle of the stack at 5000 K, held it at 3200 K for 4.5 ps, cooled it to 1400 K in 9 ps and then to 100 K, and relaxed it. r²SCAN at 500 eV (PAW, Γ point, dipole correction) then relaxed it for up to 12 steps, towards 0.12 eV/Å. Atoms tagged 0 stayed where the potentials put them, and those tagged 2 moved as one body. The undoped stacks' and crystalline oxides' values were calculated beforehand in the DFT code, with the same PAW files. A threshold shift is the vacuum step of a blank, which is the same stack with a layer of HfO₂, less this stack's.", "check_against_measurements": "This method missed its check: for six elements, differences between mean shifts were 0.32 V off, where 0.25 was allowed and predicting no change gives 0.44. That supports a large change's direction, and not its size. The other quantities are unchecked. Measured with Sc alone, in other stacks: −0.05 V for a whole film of its oxide, with fixed charge taken out (Adachi et al., ECS Transactions 11(4), 157, 2007). No measured shift was compared for V.", "limits": "There is no silicon channel, gate metal or fixed charge, and the layer was put at the interface by hand. The potentials have no explicit long-range electrostatics. PET-MAD's energies favour large dipoles more than r²SCAN's do, so it probably exaggerates differences between layers. The slab's free faces can set its gap. The melt's height is fixed by an assumed volume for each oxide, which the added thickness mostly repeats.", "note": "This is one small glass. Its step scatters from glass to glass by 0.6 to 1.2 V, depending on the layer, so only the mean of many is a prediction. A state's shares are as the DFT code divides it among the atoms, and another division would give other shares.", "zero_of_the_shifts": "The blank only adds HfO₂ to HfO₂, which should shift nothing, yet its vacuum step lies 0.26 ± 0.05 V from that of the stack with no layer, for an unknown cause. So the zero of these shifts is unsure by about that much, and those from the blank were mostly more negative than the measured ones. This layer's mean shift is negative from the blank and positive from the stack with no layer, so the calculation doesn't show which way it moves a threshold.", "threshold_shift_of_all_cells_V": {"mean": -0.195, "standard_error": 0.083, "cells": 126, "mean_from_the_stack_with_no_layer": 0.074}, "r2SCAN": {"vacuum_step_hafnia_less_silica_eV": -0.729, "slab_gap_eV": 2.176, "highest_filled_state_shares": {"O": 0.93, "Si": 0.0, "Hf": 0.04, "Sc": 0.02, "V": 0.0}, "lowest_empty_state_shares": {"O": 0.28, "Si": 0.01, "Hf": 0.01, "Sc": 0.02, "V": 0.67}, "threshold_shift_V": -0.373, "largest_force_left_eV_per_angstrom": 0.069, "dopants": {"Sc": {"effective_coordination_number": 5.4, "oxygen_bond_angstrom": 2.099, "share_of_its_oxygens_on_Si": 0.29, "share_of_its_oxygens_on_Hf": 0.67}, "V": {"effective_coordination_number": 3.89, "oxygen_bond_angstrom": 1.708, "share_of_its_oxygens_on_Si": 0.25, "share_of_its_oxygens_on_Hf": 0.38}}, "Si_O_Si_bridges": 42, "oxygens_on_one_Si": 12, "O_O_bonds": 0}, "structure_from_the_learned_potentials": {"cell_angstrom": [10.5, 10.5, 29.0], "elements": "O Si O Si O O Si Si O Si O Si O O O O Si O O O O Si Si O O O Si O O O O O Si O O O O Si O O O O Si O O Si Si Si O O O Si O O Si O O O O O O Si Si O O O O O Si Si Si Si O O O O O Hf O Hf O Hf O O O O Hf O O O Hf O O O Hf Hf O O O O O Hf O O O Hf O O O O O Hf Hf Hf Hf Hf Hf O O Hf O O O O Hf Hf O Hf O O Hf O Hf O O O O Hf Hf Hf O O O O Sc Sc Sc O O V Sc O O O V O Sc O O O O O O O Sc O", "tags": "1100011110000011101010000110011010101000100101000000110010011111111111001212111211112212122112111112212212221221121221222122121222221111221212111111111111111111111111", "positions_angstrom": [[1.826, 6.86, 13.208], [7.244, 3.821, 10.819], [5.775, 4.204, 5.511], [0.482, 7.724, 6.155], [7.397, 4.171, 7.521], [2.847, 3.71, 9.951], [5.382, 9.274, 10.884], [3.895, 6.879, 16.751], [5.99, 3.653, 16.147], [7.151, 4.893, 6.074], [1.87, 5.605, 8.39], [2.647, 4.184, 8.4], [4.549, 8.046, 6.412], [10.038, 4.964, 7.386], [7.059, 2.753, 9.62], [8.828, 3.94, 11.295], [6.383, 6.714, 9.778], [0.224, 9.252, 5.61], [7.766, 7.568, 9.521], [6.677, 8.81, 7.525], [5.59, 9.901, 12.337], [1.114, 0.074, 6.063], [10.056, 5.0, 5.755], [2.691, 8.866, 8.316], [0.391, 0.531, 7.431], [1.118, 4.767, 11.754], [2.5, 3.726, 11.547], [0.072, 7.45, 7.73], [1.223, 1.496, 5.282], [10.239, 5.618, 9.926], [10.314, 0.73, 12.181], [8.544, 4.627, 5.25], [2.392, 9.368, 9.854], [0.797, 4.043, 5.274], [2.187, 2.455, 12.561], [3.434, 2.932, 5.566], [6.576, 9.886, 9.9], [5.918, 7.465, 7.044], [4.088, 4.281, 7.665], [10.306, 6.548, 5.272], [5.493, 4.913, 13.961], [8.363, 1.619, 7.616], [0.286, 5.98, 8.411], [0.563, 2.783, 10.488], [2.669, 10.062, 6.116], [6.127, 5.127, 15.44], [9.507, 0.617, 8.238], [7.537, 9.067, 8.871], [5.611, 6.534, 8.336], [2.092, 7.518, 6.103], [8.942, 9.605, 8.343], [4.738, 3.371, 6.468], [9.575, 1.034, 9.762], [1.59, 0.297, 10.101], [7.131, 2.637, 8.006], [1.788, 3.089, 7.528], [10.449, 9.498, 14.461], [5.706, 2.26, 7.239], [6.842, 6.506, 6.106], [4.886, 2.246, 13.885], [5.508, 7.635, 10.791], [0.337, 1.125, 10.747], [5.144, 3.636, 13.048], [6.733, 5.288, 10.408], [6.377, 3.276, 12.048], [1.499, 8.232, 10.594], [7.92, 9.599, 13.994], [3.877, 9.644, 10.437], [1.812, 2.632, 14.159], [10.345, 4.181, 10.834], [1.808, 2.898, 5.89], [3.081, 8.616, 6.75], [6.006, 1.361, 17.56], [2.186, 9.09, 23.746], [0.643, 3.016, 18.082], [5.687, 9.088, 23.742], [7.742, 5.559, 18.131], [0.459, 6.968, 19.478], [2.394, 8.035, 19.731], [3.938, 2.691, 23.308], [0.075, 6.036, 15.118], [7.327, 1.032, 19.437], [0.6, 0.428, 17.924], [3.695, 0.484, 17.976], [3.94, 4.16, 21.917], [7.439, 4.159, 21.926], [6.074, 0.485, 13.902], [2.196, 6.647, 23.69], [2.155, 5.539, 20.112], [0.436, 4.163, 21.929], [7.436, 2.686, 23.312], [9.278, 3.588, 16.238], [5.53, 0.212, 20.024], [9.186, 6.646, 23.697], [4.173, 1.855, 19.567], [0.341, 1.746, 19.7], [5.256, 10.493, 15.576], [3.565, 5.877, 18.002], [2.286, 2.802, 19.985], [2.19, 3.839, 23.738], [7.441, 1.434, 21.726], [9.174, 5.493, 16.604], [3.945, 6.688, 21.731], [0.429, 1.437, 21.731], [0.669, 8.404, 17.945], [5.69, 5.278, 22.214], [0.434, 9.409, 21.932], [7.44, 6.687, 21.735], [7.608, 1.694, 14.288], [3.935, 9.408, 21.925], [9.185, 3.838, 23.746], [7.731, 3.967, 19.613], [2.145, 4.233, 18.565], [3.938, 7.94, 23.318], [4.096, 6.9, 19.692], [0.436, 7.942, 23.325], [9.187, 5.279, 22.221], [2.046, 0.232, 20.104], [5.688, 1.395, 23.678], [7.437, 7.939, 23.322], [3.936, 1.434, 21.726], [9.261, 0.27, 19.895], [7.439, 9.406, 21.927], [5.688, 6.644, 23.691], [2.215, 9.635, 18.456], [0.435, 2.691, 23.316], [9.12, 8.0, 19.232], [5.688, 0.022, 22.208], [0.439, 6.689, 21.74], [9.185, 9.09, 23.75], [2.185, 0.026, 22.214], [5.684, 3.836, 23.738], [7.43, 6.985, 19.606], [5.271, 6.378, 16.101], [9.494, 7.484, 12.995], [9.045, 5.584, 20.202], [2.185, 1.399, 23.682], [9.185, 0.026, 22.215], [9.426, 9.535, 17.677], [2.19, 5.279, 22.216], [7.475, 9.874, 18.143], [9.183, 1.396, 23.689], [0.427, 5.642, 18.008], [5.824, 5.554, 20.122], [7.614, 2.305, 16.333], [0.232, 1.975, 16.465], [0.512, 7.07, 11.751], [7.642, 5.636, 15.341], [9.17, 0.71, 16.257], [9.161, 8.469, 14.41], [4.427, 2.034, 16.363], [9.267, 2.921, 20.307], [6.026, 2.777, 19.87], [0.263, 2.237, 14.394], [1.644, 5.946, 14.591], [8.086, 2.525, 18.253], [5.48, 9.863, 17.601], [2.658, 6.724, 15.733], [5.703, 7.987, 19.182], [3.839, 8.389, 17.359], [3.734, 3.14, 17.923], [2.057, 4.26, 14.427], [2.487, 1.946, 15.464], [8.98, 8.057, 16.174], [9.397, 0.77, 13.932], [3.897, 4.235, 12.17]]}, "structure_after_r2SCAN": {"cell_angstrom": [10.5, 10.5, 29.0], "elements": "O Si O Si O O Si Si O Si O Si O O O O Si O O O O Si Si O O O Si O O O O O Si O O O O Si O O O O Si O O Si Si Si O O O Si O O Si O O O O O O Si Si O O O O O Si Si Si Si O O O O O Hf O Hf O Hf O O O O Hf O O O Hf O O O Hf Hf O O O O O Hf O O O Hf O O O O O Hf Hf Hf Hf Hf Hf O O Hf O O O O Hf Hf O Hf O O Hf O Hf O O O O Hf Hf Hf O O O O Sc Sc Sc O O V Sc O O O V O Sc O O O O O O O Sc O", "tags": "1100011110000011101010000110011010101000100101000000110010011111111111001212111211112212122112111112212212221221121221222122121222221111221212111111111111111111111111", "positions_angstrom": [[2.233, 6.939, 12.988], [7.37, 3.858, 10.791], [5.775, 4.204, 5.511], [0.482, 7.724, 6.155], [7.397, 4.171, 7.521], [2.975, 3.78, 9.948], [5.452, 9.326, 10.924], [4.427, 7.209, 16.581], [6.497, 3.995, 16.031], [7.151, 4.893, 6.074], [1.87, 5.605, 8.39], [2.647, 4.184, 8.4], [4.549, 8.046, 6.412], [10.038, 4.964, 7.386], [7.131, 2.774, 9.616], [8.948, 3.985, 11.266], [6.396, 6.729, 9.784], [0.224, 9.252, 5.61], [7.777, 7.568, 9.498], [6.677, 8.81, 7.525], [5.731, 10.008, 12.345], [1.114, 0.074, 6.063], [10.056, 5.0, 5.755], [2.691, 8.866, 8.316], [0.391, 0.531, 7.431], [1.268, 4.796, 11.733], [2.748, 3.88, 11.55], [0.072, 7.45, 7.73], [1.223, 1.496, 5.282], [10.31, 5.672, 9.948], [10.546, 0.943, 12.135], [8.544, 4.627, 5.25], [2.467, 9.45, 9.835], [0.797, 4.043, 5.274], [2.502, 2.576, 12.509], [3.434, 2.932, 5.566], [6.617, 9.916, 9.896], [5.918, 7.465, 7.044], [4.088, 4.281, 7.665], [10.306, 6.548, 5.272], [5.889, 5.164, 13.839], [8.363, 1.619, 7.616], [0.286, 5.98, 8.411], [0.632, 2.87, 10.305], [2.669, 10.062, 6.116], [6.623, 5.439, 15.281], [9.507, 0.617, 8.238], [7.537, 9.067, 8.871], [5.611, 6.534, 8.336], [2.092, 7.518, 6.103], [8.942, 9.605, 8.343], [4.738, 3.371, 6.468], [9.647, 1.016, 9.76], [1.719, 0.41, 10.003], [7.131, 2.637, 8.006], [1.788, 3.089, 7.528], [10.788, 9.701, 14.334], [5.706, 2.26, 7.239], [6.842, 6.506, 6.106], [5.163, 2.503, 13.972], [5.564, 7.676, 10.817], [0.466, 1.232, 10.651], [5.402, 3.843, 13.054], [6.792, 5.307, 10.398], [6.544, 3.292, 12.036], [1.536, 8.359, 10.579], [8.223, 9.812, 13.969], [3.952, 9.682, 10.44], [2.181, 2.812, 14.112], [10.473, 4.228, 10.821], [1.808, 2.898, 5.89], [3.081, 8.616, 6.75], [6.532, 1.682, 17.413], [2.764, 9.464, 23.618], [1.198, 3.359, 17.969], [6.264, 9.462, 23.614], [8.287, 5.904, 18.006], [0.994, 7.291, 19.35], [2.97, 8.403, 19.595], [4.515, 3.064, 23.18], [0.62, 6.324, 15.026], [7.886, 1.381, 19.336], [1.11, 0.765, 17.822], [4.242, 0.817, 17.871], [4.517, 4.534, 21.789], [8.016, 4.532, 21.798], [6.428, 0.676, 13.819], [2.773, 7.021, 23.562], [2.731, 5.905, 19.971], [1.014, 4.536, 21.801], [8.014, 3.06, 23.184], [9.753, 3.92, 16.137], [6.08, 0.564, 19.893], [9.764, 7.02, 23.569], [4.722, 2.207, 19.451], [0.901, 2.108, 19.583], [5.684, 10.745, 15.506], [4.094, 6.219, 17.84], [2.853, 3.183, 19.879], [2.768, 4.212, 23.61], [8.018, 1.807, 21.598], [9.662, 5.822, 16.469], [4.522, 7.062, 21.603], [1.007, 1.81, 21.603], [1.198, 8.739, 17.836], [6.267, 5.651, 22.086], [1.012, 9.782, 21.804], [8.017, 7.06, 21.607], [7.941, 1.912, 14.222], [4.513, 9.782, 21.797], [9.762, 4.211, 23.618], [8.29, 4.317, 19.486], [2.696, 4.571, 18.437], [4.516, 8.313, 23.19], [4.629, 7.233, 19.556], [1.014, 8.315, 23.197], [9.764, 5.652, 22.093], [2.615, 0.6, 19.969], [6.266, 1.768, 23.55], [8.014, 8.312, 23.194], [4.513, 1.807, 21.598], [9.826, 0.615, 19.769], [8.016, 9.779, 21.799], [6.266, 7.018, 23.563], [2.745, 9.983, 18.331], [1.013, 3.064, 23.188], [9.67, 8.356, 19.155], [6.265, 0.396, 22.08], [1.016, 7.063, 21.612], [9.762, 9.463, 23.622], [2.763, 0.399, 22.086], [6.262, 4.21, 23.61], [7.971, 7.344, 19.48], [5.821, 6.72, 15.951], [9.766, 7.618, 13.013], [9.605, 5.943, 20.066], [2.762, 1.772, 23.554], [9.763, 0.399, 22.087], [9.956, 9.876, 17.627], [2.767, 5.652, 22.088], [8.006, 10.203, 18.072], [9.76, 1.769, 23.561], [0.948, 5.979, 17.884], [6.4, 5.919, 19.994], [8.057, 2.631, 16.232], [0.672, 2.302, 16.39], [0.695, 7.124, 11.744], [8.142, 5.942, 15.15], [9.635, 0.993, 16.16], [9.491, 8.686, 14.375], [4.883, 2.294, 16.245], [9.829, 3.275, 20.189], [6.571, 3.127, 19.736], [0.618, 2.481, 14.317], [2.162, 6.161, 14.458], [8.634, 2.844, 18.138], [6.008, 10.169, 17.55], [3.253, 7.0, 15.49], [6.229, 8.335, 19.032], [4.357, 8.716, 17.186], [4.268, 3.462, 17.784], [2.481, 4.44, 14.359], [2.825, 2.141, 15.436], [9.436, 8.3, 16.134], [9.736, 0.996, 13.934], [4.148, 4.427, 12.145]]}, "run_times": ["melt and quench of 2 cells with the learned potential PET-MAD, 64 runs (166 atoms): 2,687 to 6,491 s each on 4 vCPUs (AMD EPYC, Intel Xeon).", "r²SCAN relaxation, 128 runs (166 atoms): 112 to 1,077 s each on 16 vCPUs (AMD EPYC, Intel Xeon).", "HSE06 single point, 4 runs (166 atoms): 555 to 1,062 s each on 16 vCPUs (AMD EPYC, Intel Xeon)."]}